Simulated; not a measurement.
{"formula": "C8H7IO2Ru", "space_group": "P-1", "property": "band gap", "method": {"name": "HSE06, without phonons or spin–orbit coupling, but for the values that name the coupling", "program": "dft", "known_error": ""}, "notes": ["If this gap lies between the filled and the empty d levels of Ru, excitations within that shell can absorb light far below it.", "The change that spin–orbit coupling makes to the gap is from HSE06 made self-consistent with it.", "Coordinates of k are in the reciprocal axes of the conventional cell."], "structure": {"cell": {"a": 6.808, "b": 7.354, "c": 9.906, "alpha": 93.11, "beta": 95.58, "gamma": 107.79}, "sites": [["Ru", "2i", 0.0298, 0.2257, 0.23], ["H", "2i", 0.1656, 0.7961, 0.2979], ["H", "2i", 0.1628, 0.8984, 0.4643], ["H", "2i", 0.2667, 0.2803, 0.5088], ["H", "2i", 0.3272, 0.0541, 0.1051], ["H", "2i", 0.3534, 0.5751, 0.3477], ["H", "2i", 0.3861, 0.4322, 0.0978], ["H", "2i", 0.4005, 0.8931, 0.4076], ["C", "2i", 0.0972, 0.7247, 0.9331], ["C", "2i", 0.1297, 0.6629, 0.6716], ["C", "2i", 0.2491, 0.9108, 0.3763], ["C", "2i", 0.2836, 0.1024, 0.3244], ["C", "2i", 0.2903, 0.2716, 0.4026], ["C", "2i", 0.3204, 0.1512, 0.1888], ["C", "2i", 0.333, 0.427, 0.317], ["C", "2i", 0.3543, 0.3516, 0.1855], ["O", "2i", 0.1758, 0.6906, 0.0323], ["O", "2i", 0.2136, 0.5856, 0.6046], ["I", "2i", 0.2593, 0.1285, 0.7932]], "relaxed_in": "r²SCAN+rVV10", "starting_structure": "a measured one from the Crystallography Open Database"}, "values": {"band_gap_eV": 3.44, "gap_type": "direct", "valence_top_at": "zone-boundary point k = (0, 0, 0.5)", "conduction_bottom_at": "zone-boundary point k = (0, 0, 0.5)", "least_direct_gap_eV": 3.44, "band_gap_with_spin_orbit_eV": 3.32, "least_direct_gap_with_spin_orbit_eV": 3.32}, "ground_state": {"method": "r²SCAN+rVV10", "program": "dft", "energy_above_hull_meV_per_atom": 166, "band_gap_eV": 2.56, "band_gap_with_spin_orbit_eV": 2.46, "magnetic_order": "none"}, "notes_on_the_results": {"notes": ["The conduction bands are as low at Γ, to within 0.01 eV."]}, "run_times": {"this_property": ["HSE06 single point with band energies (38 atoms, 24 k-points, bands at 6 k-points): 54 s on 32 vCPUs (Intel Xeon).", "HSE06 single point with band energies (38 atoms, 8 k-points, bands at 1 k-point): 16 s on 16 vCPUs (Intel Xeon).", "HSE06+SOC single point with band energies (38 atoms, 8 k-points, bands at 1 k-point): 86 s on 32 vCPUs (Intel Xeon).", "Together these used 79 vCPU-minutes."]}}